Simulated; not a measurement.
{"formula": "C11H10N2O2S2", "space_group": "P-1", "property": "refractive index and optical absorption", "method": {"name": "r²SCAN+rVV10 by independent particles, moved to HSE06's gap, without excitons, local fields, phonons or spin–orbit coupling", "program": "dft", "known_error": "In our tests on three crystals of molecules or rare-gas atoms the refractive index was 6 to 9% too high, partly because their relaxed cells are denser than the measured ones."}, "notes": ["Local fields, which are strong in a molecule or a molecular ion, would lower the index most along its bonds, and can halve the birefringence, though they hardly changed a carbonate's.", "The onsets rest on HSE06's gap, which is too narrow in such crystals, and leave out excitons, which lower a real edge and so take back much of that error, or reverse it. In our two tests, that gap lay 0.3 and 0.4 eV above the measured edge of absorption.", "Coordinates of k are in the reciprocal axes of the conventional cell.", "The remaining notes are on the crystal's structure and ground state.", "In a crystal of molecules, the gap in r²SCAN+rVV10 was typically 35 to 45% narrower than by G₀W₀ in our tests."], "structure": {"cell": {"a": 7.915, "b": 7.934, "c": 8.954, "alpha": 81.49, "beta": 76.74, "gamma": 82.61}, "sites": [["C", "2i", 0.0324, 0.4123, 0.293], ["C", "2i", 0.0447, 0.113, 0.1621], ["C", "2i", 0.058, 0.869, 0.6908], ["C", "2i", 0.0643, 0.7173, 0.626], ["C", "2i", 0.1372, 0.1506, 0.6649], ["C", "2i", 0.1348, 0.3981, 0.1437], ["C", "2i", 0.1381, 0.2461, 0.0809], ["C", "2i", 0.2333, 0.5439, 0.0647], ["C", "2i", 0.3288, 0.5529, 0.9022], ["C", "2i", 0.4134, 0.6972, 0.8256], ["C", "2i", 0.4483, 1, 0.2689], ["H", "2i", 0.0005, 0.2008, 0.6955], ["H", "2i", 0.0302, 0.5283, 0.3438], ["H", "2i", 0.0557, -0.0045, 0.1113], ["H", "2i", 0.1457, 0.7053, 0.512], ["H", "2i", 0.1937, 0.135, 0.7669], ["H", "2i", 0.2091, 0.2371, 0.5741], ["H", "2i", 0.2173, 0.2309, 0.9676], ["H", "2i", 0.3205, 0.0689, 0.3057], ["H", "2i", 0.4319, 0.8789, 0.2326], ["H", "2i", 0.4821, 0.0247, 0.6369], ["O", "2i", 0.1539, 0.9909, 0.604], ["O", "2i", 0.2373, 0.6673, 0.1332], ["N", "2i", 0.3442, 0.4285, 0.8092], ["N", "2i", 0.4295, 0.4609, 0.6709], ["S", "2i", 0.4254, 0.8817, 0.8987], ["S", "2i", 0.4974, 0.3405, 0.359]], "relaxed_in": "r²SCAN+rVV10", "starting_structure": "a measured one from the Crystallography Open Database"}, "values": {"refractive_index_at_long_wavelengths": 1.94, "electronic_permittivity": 3.78, "refractive_index_at_589_nm": 2.05, "refractive_index_at_589_nm_by_polarisation": {"at 31° from a": 1.59, "at 30° from c": 2.09, "at 33° from b": 2.38}, "birefringence_at_long_wavelengths": 0.635, "birefringence_at_589_nm": 0.791, "abbe_number": 11, "onset_of_direct_absorption_at_1_per_μm_eV": 3.37, "onset_above_band_gap_eV": 0.11, "onset_of_direct_absorption_at_10_per_μm_eV": 3.45, "direct_absorption_at_589_nm_per_μm": 0, "efficiency_of_an_ideal_solar_cell_0.5_μm_thick_by_direct_absorption_percent": 1.8}, "ground_state": {"method": "r²SCAN+rVV10", "program": "dft", "energy_above_hull_meV_per_atom": 284, "magnetic_order": "none"}, "notes_on_the_results": {"notes": ["Every transition is moved up by 0.73 eV, which makes the least direct gap 3.37 eV, as in HSE06. The band gap in HSE06 is 3.26 eV, and without phonons nothing is absorbed between the two.", "The transition across r²SCAN+rVV10's least direct gap, at a point near k = (0.29, −0.05, 0.08), is weak: its Kane energy 2|p|²/m is 0.22 eV, as a mean over polarisations. The first transition at that point whose mean Kane energy is 1 eV or more lies 0.47 eV higher. But absorption is strong just above that gap, so the transition across the least direct gap doesn't describe the edge.", "Some polarisation reaches 1 per μm at 3.37 eV, and at 3.94 eV all of them do, a spread of 0.58 eV. The first polarisation lies at 40° from b and the last at 29° from a, 86° apart.", "Up to 10 eV, the mean ε₂, smoothed by 0.1 eV, has 6 peaks, of which the lowest in energy and the most prominent are 4.9 at 3.8 eV, 2.4 at 4.5 eV, 3.7 at 5.2 eV and 3.3 at 6.2 eV.", "The remaining notes are on the crystal's structure and ground state.", "Its volume ends 7% smaller than in the measured structure from which it began. The calculation leaves out thermal and zero-point expansion."]}, "run_times": {"this_property": ["HSE06 single point with band energies (54 atoms, 3×3×3 k-mesh, bands at 9 k-points): 48 s on 32 vCPUs (Intel Xeon).", "r²SCAN+rVV10 single point with independent-particle optics (54 atoms, 36 k-points, 219 bands, k·p interpolation between the k-points): 23 s on 16 vCPUs (AMD EPYC).", "r²SCAN+rVV10 single point with independent-particle optics (54 atoms, 36 k-points, 1 k-point for the optics, 76 empty bands): 20 s on 16 vCPUs (AMD EPYC).", "Together these used 37 vCPU-minutes."]}}